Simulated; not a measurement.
{"material": "β-Al₀.₇₅In₀.₅Ga₀.₇₅O₃/β-Ga₂O₃ on β-Al₀.₇₅In₀.₅Ga₀.₇₅O₃(001)", "family": "junctions of β-Ga₂O₃'s alloys", "design": {"substrate": "beta-Al0.75In0.5Ga0.75O3", "face": "001", "first": "beta-Al0.75In0.5Ga0.75O3", "second": "beta-Ga2O3"}, "junction": "β-Al₀.₇₅In₀.₅Ga₀.₇₅O₃/β-Ga₂O₃ on β-Al₀.₇₅In₀.₅Ga₀.₇₅O₃(001)", "structure": "β-gallia", "substrate": "β-Al₀.₇₅In₀.₅Ga₀.₇₅O₃", "face": "(001)", "method": {"program": "dft", "version": "0.2.0 for most permittivities and relaxations of superlattices", "settings": "PAW at 520 eV. Each layer is relaxed in r²SCAN as a strained bulk crystal. Its band edges are those of a dielectric-dependent hybrid, which is PBE0 with its share of exact exchange set once to the inverse of the layer's electronic permittivity in r²SCAN. r²SCAN adds the shifts from a finer k-mesh and from spin–orbit coupling. The potentials at the atoms of an r²SCAN superlattice line up the two layers, whose middles are held while the interfaces relax, and the barriers are the mean of its two interfaces'."}, "check_against_measurements": {"summary": "The barrier for electrons was compared with 10 measured junctions of β-(Al,Ga)₂O₃ on β-Ga₂O₃ (Bhuiyan et al., 2020, 2021 and 2023; Wakabayashi et al., 2018), each a valence offset from photoemission plus measured gaps, with up to 52% Al, which was rounded to eighths. Its mean error was 0.07 eV in a value and 0.12 eV in a change between two junctions, but nine of the ten come from one laboratory and are uncertain by 0.15 to 0.2 eV, and four are on (100), which isn't offered here since its calculated value depends by up to 0.2 eV on where the alloy's cell is cut. The barrier for holes, on which the type of alignment rests, failed its check, and the face's effect, alloys with In or more Al, other substrates and the gaps are unchecked.", "properties": {"barrier for electrons": {"bar": "met", "least_change_taken_as_resolved": "0.2 eV"}}, "failed": {"barrier for holes": "an error in a change of 0.133 eV, against a bar of 0.06 and 0.125 for predicting no change"}}, "warnings": "An alloy is one small ordered cell, the interfaces are undoped, and the atoms don't vibrate. Whether a layer could be grown, or would relax its strain, separate or take another structure, is untested.", "definitions": "The barrier for electrons is the second layer's conduction edge less the first's, and that for holes is the first's valence edge less the second's. Of the four methods, the last is the result, and the only one that the check against measurements speaks of. The substrate only sets the lattice in the plane. Strain is positive under tension, against a lattice that in an alloy is interpolated linearly between calculated ones.", "barriers_from_the_first_layer_into_the_second_eV": {"r²SCAN": {"electrons": -0.156, "holes": 0.135}, "HSE06": {"electrons": -0.082, "holes": 0.139}, "dielectric-dependent hybrid": {"electrons": -0.15, "holes": 0.006}, "that hybrid with spin–orbit coupling": {"electrons": -0.15, "holes": 0.005}}, "calculated_alignment": "between straddling and staggered, as one barrier is under 0.1 eV", "layers": [{"material": "β-Al₀.₇₅In₀.₅Ga₀.₇₅O₃", "is_an_ordered_model_of_an_alloy": true, "strains_along_the_cell_vectors_in_the_plane_percent": [0.0, 0.0], "principal_strains_in_the_plane_percent": [-0.0, 0.0], "strain_along_the_growth_percent": 0.46, "mean_bonds_A": {"In–O": 2.142, "Al–O": 1.978, "Al–O in tetrahedra": 1.803, "Ga–O in tetrahedra": 1.842}, "electronic_permittivity_r2scan": 3.53, "share_of_exact_exchange": 0.283, "orbitals_of_the_edges_r2scan": {"valence": {"O 2p": 0.97, "Al 3p": 0.011, "Ga 4p": 0.005}, "conduction": {"O 2s": 0.272, "O 2p": 0.106, "In 5s": 0.237, "In 5p": 0.015, "Al 3s": 0.092, "Al 3p": 0.006, "Ga 4s": 0.267, "Ga 4p": 0.005}}, "gap_eV": {"r²SCAN": 2.828, "HSE06": 3.894, "dielectric-dependent hybrid": 4.94, "that hybrid with spin–orbit coupling": 4.942}, "structure_before_relaxing_A": {"symbols": ["O", "O", "O", "O", "O", "O", "O", "O", "O", "O", "O", "O", "In", "Al", "In", "Al", "Al", "Ga", "Ga", "Ga"], "cell": [[12.45, 0.0, 0.0], [0.0, 3.084, 0.0], [-1.307134, 0.0, 5.694914]], "positions": [[1.910465, 0.0, 0.626441], [8.135465, 1.542, 0.626441], [5.839267, 0.0, 1.463593], [12.064267, 1.542, 1.463593], [9.724932, 0.0, 2.488678], [3.499932, 1.542, 2.488678], [1.417933, 0.0, 3.206237], [7.642933, 1.542, 3.206237], [5.303599, 0.0, 4.231321], [-0.921401, 1.542, 4.231321], [9.232401, 0.0, 5.068474], [3.007401, 1.542, 5.068474], [7.80656, 0.0, 1.788203], [1.58156, 1.542, 1.788203], [3.336306, 0.0, 3.906711], [9.561306, 1.542, 3.906711], [11.061537, 0.0, 1.167457], [4.836537, 1.542, 1.167457], [0.081328, 0.0, 4.527457], [6.306328, 1.542, 4.527457]]}, "structure_after_relaxing_A": {"symbols": ["O", "O", "O", "O", "O", "O", "O", "O", "O", "O", "O", "O", "In", "Al", "In", "Al", "Al", "Ga", "Ga", "Ga"], "cell": [[12.45, 0.0, 0.0], [0.0, 3.084, 0.0], [-1.297388, 0.0, 5.721141]], "positions": [[1.708773, -0.0, 0.618078], [8.243348, 1.542, 0.564816], [5.731296, -0.0, 1.460956], [12.016004, 1.542, 1.434242], [9.932262, 0.0, 2.58618], [3.316132, 1.542, 2.294601], [1.245405, -0.0, 3.086074], [7.85273, 1.542, 3.432049], [5.43486, 0.0, 4.239164], [-0.924081, 1.542, 4.265375], [9.452108, 0.0, 5.168558], [2.894796, 1.542, 5.146222], [7.867238, 0.0, 1.896537], [1.406737, 1.542, 1.709791], [3.311372, -0.0, 3.81626], [9.711632, 1.542, 4.042656], [11.134221, -0.0, 1.209223], [4.762191, 1.542, 1.135268], [0.034375, 0.0, 4.528259], [6.394723, 1.542, 4.577097]]}}, {"material": "β-Ga₂O₃", "is_an_ordered_model_of_an_alloy": false, "strains_along_the_cell_vectors_in_the_plane_percent": [1.6, 1.48], "principal_strains_in_the_plane_percent": [1.48, 1.6], "strain_along_the_growth_percent": -0.92, "mean_bonds_A": {"Ga–O": 2.012, "Ga–O in tetrahedra": 1.853}, "electronic_permittivity_r2scan": 3.81, "share_of_exact_exchange": 0.263, "orbitals_of_the_edges_r2scan": {"valence": {"O 2p": 0.986, "Ga 3d": 0.011}, "conduction": {"O 2s": 0.313, "O 2p": 0.01, "Ga 4s": 0.669, "Ga 4p": 0.008}}, "gap_eV": {"r²SCAN": 2.807, "HSE06": 3.951, "dielectric-dependent hybrid": 4.797, "that hybrid with spin–orbit coupling": 4.797}, "structure_before_relaxing_A": {"symbols": ["O", "O", "O", "O", "O", "O", "O", "O", "O", "O", "O", "O", "Ga", "Ga", "Ga", "Ga", "Ga", "Ga", "Ga", "Ga"], "cell": [[12.45, 0.0, 0.0], [0.0, 3.084, 0.0], [-1.373968, 0.0, 5.589584]], "positions": [[1.903114, 0.0, 0.614854], [8.128114, 1.542, 0.614854], [5.82209, 0.0, 1.436523], [12.04709, 1.542, 1.436523], [9.695726, 0.0, 2.442648], [3.470726, 1.542, 2.442648], [1.380306, 0.0, 3.146936], [7.605306, 1.542, 3.146936], [5.253942, 0.0, 4.153061], [-0.971058, 1.542, 4.153061], [9.172918, 0.0, 4.97473], [2.947918, 1.542, 4.97473], [7.785574, 0.0, 1.755129], [1.560574, 1.542, 1.755129], [3.290458, 0.0, 3.834455], [9.515458, 1.542, 3.834455], [11.047837, 0.0, 1.145865], [4.822837, 1.542, 1.145865], [0.028195, 0.0, 4.443719], [6.253195, 1.542, 4.443719]]}, "structure_after_relaxing_A": {"symbols": ["O", "O", "O", "O", "O", "O", "O", "O", "O", "O", "O", "O", "Ga", "Ga", "Ga", "Ga", "Ga", "Ga", "Ga", "Ga"], "cell": [[12.45, 0.0, 0.0], [0.0, 3.084, 0.0], [-1.39836, 0.0, 5.589347]], "positions": [[1.853149, 0.0, 0.604708], [8.078149, 1.542, 0.604708], [5.825943, 0.0, 1.445479], [12.050943, 1.542, 1.445479], [9.673108, 0.0, 2.426554], [3.448108, 1.542, 2.426554], [1.378532, 0.0, 3.162793], [7.603532, 1.542, 3.162793], [5.225697, 0.0, 4.143868], [-0.999303, 1.542, 4.143868], [9.198491, 0.0, 4.984639], [2.973491, 1.542, 4.984639], [7.762403, 0.0, 1.751746], [1.537403, 1.542, 1.751746], [3.289237, 0.0, 3.837601], [9.514237, 1.542, 3.837601], [11.065727, 0.0, 1.17019], [4.840727, 1.542, 1.17019], [-0.014087, 0.0, 4.419157], [6.210913, 1.542, 4.419157]]}}], "superlattice": {"thicknesses_A": {"β-Al₀.₇₅In₀.₅Ga₀.₇₅O₃": 14.3, "β-Ga₂O₃": 14.0}, "atoms_held": [1, 4, 7, 10, 13, 16, 19, 21, 23, 25, 26, 28, 31, 34, 37, 39, 41, 44, 46, 48, 51, 53, 54, 56, 58, 60, 63, 66, 69, 72, 75, 78, 80, 82, 85, 88, 91, 93, 95, 98], "structure_before_relaxing_A": {"symbols": ["O", "O", "O", "O", "O", "O", "O", "O", "O", "O", "O", "O", "O", "O", "O", "O", "O", "O", "O", "O", "O", "O", "O", "O", "O", "O", "O", "O", "O", "O", "In", "In", "In", "Al", "Al", "Al", "In", "In", "Al", "Al", "Al", "Al", "Al", "Ga", "Ga", "Ga", "Ga", "Ga", "Ga", "Ga", "O", "O", "O", "O", "O", "O", "O", "O", "O", "O", "O", "O", "O", "O", "O", "O", "O", "O", "O", "O", "O", "O", "O", "O", "O", "O", "O", "O", "O", "O", "Ga", "Ga", "Ga", "Ga", "Ga", "Ga", "Ga", "Ga", "Ga", "Ga", "Ga", "Ga", "Ga", "Ga", "Ga", "Ga", "Ga", "Ga", "Ga", "Ga"], "cell": [[12.45, 0.0, 0.0], [0.0, 3.084, 0.0], [5.71063, 0.0, 28.27622]], "positions": [[1.708773, 0.0, 0.618078], [12.861385, 0.0, 6.339219], [11.563997, 0.0, 12.06036], [8.243348, 1.542, 0.564816], [6.94596, 1.542, 6.285957], [5.648572, 1.542, 12.007098], [5.731296, 0.0, 1.460956], [4.433908, 0.0, 7.182097], [3.13652, 0.0, 12.903238], [12.016004, 1.542, 1.434242], [10.718616, 1.542, 7.155383], [9.421228, 1.542, 12.876524], [9.932262, 0.0, 2.58618], [8.634874, 0.0, 8.307321], [7.337486, 0.0, 14.028462], [3.316132, 1.542, 2.294601], [2.018744, 1.542, 8.015742], [13.171356, 1.542, 13.736883], [1.245405, 0.0, 3.086074], [12.398017, 0.0, 8.807215], [7.85273, 1.542, 3.432049], [6.555342, 1.542, 9.15319], [5.43486, 0.0, 4.239164], [4.137472, 0.0, 9.960305], [11.525919, 1.542, 4.265375], [10.228531, 1.542, 9.986516], [9.452108, 0.0, 5.168558], [8.15472, 0.0, 10.889699], [2.894796, 1.542, 5.146222], [14.047408, 1.542, 10.867363], [7.867238, 0.0, 1.896537], [6.56985, 0.0, 7.617678], [5.272462, 0.0, 13.338819], [1.406737, 1.542, 1.709791], [12.559349, 1.542, 7.430932], [11.261961, 1.542, 13.152073], [3.311372, 0.0, 3.81626], [2.013984, 0.0, 9.537401], [9.711632, 1.542, 4.042656], [8.414244, 1.542, 9.763797], [11.134221, 0.0, 1.209223], [9.836833, 0.0, 6.930364], [8.539445, 0.0, 12.651505], [4.762191, 1.542, 1.135268], [3.464803, 1.542, 6.856409], [14.617415, 1.542, 12.57755], [12.484375, 0.0, 4.528259], [11.186987, 0.0, 10.2494], [6.394723, 1.542, 4.577097], [5.097335, 1.542, 10.298238], [10.360499, 0.0, 17.702234], [8.962139, 0.0, 23.291581], [4.135499, 1.542, 17.702234], [15.187139, 1.542, 23.291581], [14.333293, 0.0, 18.543005], [12.934933, 0.0, 24.132352], [8.108293, 1.542, 18.543005], [6.709933, 1.542, 24.132352], [5.730458, 0.0, 19.52408], [16.782098, 0.0, 25.113427], [11.955458, 1.542, 19.52408], [10.557098, 1.542, 25.113427], [11.284242, 0.0, 14.670972], [9.885882, 0.0, 20.260319], [8.487522, 0.0, 25.849666], [5.059242, 1.542, 14.670972], [16.110882, 1.542, 20.260319], [14.712522, 1.542, 25.849666], [15.131407, 0.0, 15.652047], [13.733047, 0.0, 21.241394], [12.334687, 0.0, 26.830741], [8.906407, 1.542, 15.652047], [7.508047, 1.542, 21.241394], [6.109687, 1.542, 26.830741], [6.654201, 0.0, 16.492818], [5.255841, 0.0, 22.082165], [16.307481, 0.0, 27.671512], [12.879201, 1.542, 16.492818], [11.480841, 1.542, 22.082165], [10.082481, 1.542, 27.671512], [3.819753, 0.0, 18.849272], [14.871393, 0.0, 24.438619], [10.044753, 1.542, 18.849272], [8.646393, 1.542, 24.438619], [13.194947, 0.0, 15.34578], [11.796587, 0.0, 20.935127], [10.398227, 0.0, 26.524474], [6.969947, 1.542, 15.34578], [5.571587, 1.542, 20.935127], [16.623227, 1.542, 26.524474], [7.123077, 0.0, 18.267716], [5.724717, 0.0, 23.857063], [13.348077, 1.542, 18.267716], [11.949717, 1.542, 23.857063], [9.891623, 0.0, 15.927336], [8.493263, 0.0, 21.516683], [7.094903, 0.0, 27.10603], [3.666623, 1.542, 15.927336], [14.718263, 1.542, 21.516683], [13.319903, 1.542, 27.10603]]}, "structure_after_relaxing_A": {"symbols": ["O", "O", "O", "O", "O", "O", "O", "O", "O", "O", "O", "O", "O", "O", "O", "O", "O", "O", "O", "O", "O", "O", "O", "O", "O", "O", "O", "O", "O", "O", "In", "In", "In", "Al", "Al", "Al", "In", "In", "Al", "Al", "Al", "Al", "Al", "Ga", "Ga", "Ga", "Ga", "Ga", "Ga", "Ga", "O", "O", "O", "O", "O", "O", "O", "O", "O", "O", "O", "O", "O", "O", "O", "O", "O", "O", "O", "O", "O", "O", "O", "O", "O", "O", "O", "O", "O", "O", "Ga", "Ga", "Ga", "Ga", "Ga", "Ga", "Ga", "Ga", "Ga", "Ga", "Ga", "Ga", "Ga", "Ga", "Ga", "Ga", "Ga", "Ga", "Ga", "Ga"], "cell": [[12.45, 0.0, 0.0], [0.0, 3.084, 0.0], [5.71063, 0.0, 28.27622]], "positions": [[1.730354, 0.0, 0.64834], [12.861385, 0.0, 6.339219], [11.595661, 0.0, 12.087072], [8.177072, 1.542, 0.495376], [6.94596, 1.542, 6.285957], [5.646178, 1.542, 11.986346], [5.705131, 0.0, 1.489544], [4.433908, 0.0, 7.182097], [3.063592, -0.0, 12.830041], [12.032631, 1.542, 1.448335], [10.718616, 1.542, 7.155383], [9.458075, 1.542, 12.910905], [9.918236, -0.0, 2.587013], [8.634874, 0.0, 8.307321], [7.288793, -0.0, 13.930148], [3.323043, 1.542, 2.284019], [2.018744, 1.542, 8.015742], [13.170869, 1.542, 13.874166], [1.254029, 0.0, 3.098125], [12.398017, 0.0, 8.807215], [7.843937, 1.542, 3.409961], [6.555342, 1.542, 9.15319], [5.432719, 0.0, 4.262952], [4.137472, 0.0, 9.960305], [11.520501, 1.542, 4.257354], [10.228531, 1.542, 9.986516], [9.452108, 0.0, 5.168558], [8.172092, 0.0, 10.886617], [2.894796, 1.542, 5.146222], [13.988726, 1.542, 10.865027], [7.85785, -0.0, 1.846166], [6.56985, 0.0, 7.617678], [5.163394, -0.0, 13.280935], [1.424845, 1.542, 1.739978], [12.559349, 1.542, 7.430932], [11.325963, 1.542, 13.194608], [3.330686, 0.0, 3.814311], [2.013984, 0.0, 9.537401], [9.694894, 1.542, 4.041025], [8.414244, 1.542, 9.763797], [11.144913, 0.0, 1.255659], [9.836833, 0.0, 6.930364], [8.568443, -0.0, 12.628313], [4.765708, 1.542, 1.100077], [3.464803, 1.542, 6.856409], [14.523639, 1.542, 12.600407], [12.484375, 0.0, 4.528259], [11.200576, 0.0, 10.261349], [6.394723, 1.542, 4.577097], [5.091002, 1.542, 10.284397], [10.385389, 0.0, 17.709226], [8.962139, 0.0, 23.291581], [4.105713, 1.542, 17.699322], [15.187139, 1.542, 23.291581], [14.333293, 0.0, 18.543005], [12.941577, 0.0, 24.148903], [8.108293, 1.542, 18.543005], [6.708784, 1.542, 24.108959], [5.730458, 0.0, 19.52408], [16.790771, 0.0, 25.141643], [11.955458, 1.542, 19.52408], [10.545638, 1.542, 25.092823], [11.207947, -0.0, 14.584003], [9.885882, 0.0, 20.260319], [8.468446, -0.0, 25.83944], [5.055678, 1.542, 14.792427], [16.110882, 1.542, 20.260319], [14.73606, 1.542, 25.865085], [15.067724, -0.0, 15.588244], [13.733047, 0.0, 21.241394], [12.296999, -0.0, 26.829574], [8.953401, 1.542, 15.690721], [7.508047, 1.542, 21.241394], [6.123394, 1.542, 26.807834], [6.707716, 0.0, 16.483398], [5.255841, 0.0, 22.082165], [16.396237, 0.0, 27.795656], [12.844806, 1.542, 16.466464], [11.480841, 1.542, 22.082165], [10.034828, 1.542, 27.617145], [3.819753, 0.0, 18.849272], [14.907178, 0.0, 24.449814], [10.044753, 1.542, 18.849272], [8.624867, 1.542, 24.43083], [13.097914, -0.0, 15.287809], [11.796587, 0.0, 20.935127], [10.37237, -0.0, 26.475994], [7.060375, 1.542, 15.347946], [5.571587, 1.542, 20.935127], [16.632382, 1.542, 26.61518], [7.128139, 0.0, 18.266516], [5.724717, 0.0, 23.857063], [13.335288, 1.542, 18.251911], [11.949717, 1.542, 23.857063], [9.917678, 0.0, 15.933927], [8.493263, 0.0, 21.516683], [7.08684, 0.0, 27.124762], [3.585031, 1.542, 15.949807], [14.718263, 1.542, 21.516683], [13.298949, 1.542, 27.053194]]}}, "run_times": ["r²SCAN relaxation of a strained layer in the DFT code, 2 runs (20 atoms): 25 to 32 s each on 16 vCPUs (AMD EPYC, Intel Xeon).", "r²SCAN bands and permittivity of a strained layer in the DFT code, 2 runs (20 atoms): 81 to 159 s each on 16 vCPUs (AMD EPYC, Intel Xeon).", "r²SCAN, HSE06, dielectric-dependent hybrid and spin–orbit levels of a strained layer in the DFT code, 2 runs (20 atoms): 134 to 180 s each on 16 vCPUs (Intel Xeon).", "r²SCAN relaxation of the superlattice (100 atoms): 76 s on 16 vCPUs (AMD EPYC)."]}